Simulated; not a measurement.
{"formula": "V4Rh2Pt3", "space_group": "C2/m", "property": "magnetic ground state among collinear orders", "method": {"name": "r²SCAN", "program": "dft", "known_error": "On metals of V to Ni other than oxides and halides in our tests, it told rightly whether a magnet has a net moment or is an antiferromagnet in 82 of 96, made strong magnets' net moments 14% too large on average, and gave moments to 13 of 22 that have no magnetic order. Its competing phases and elements may have used any of our builds. Put on one zero, their energies agreed within 0.13 meV per atom in nine of ten, but about one magnetic run in fifty ended in another state."}, "notes": ["The moments are spins alone, and a site's is that within a sphere whose radius is about 0.4 of its atom's shortest bond.", "A label such as V1 counts that element's sites, in the structure's order.", "The values with spin–orbit coupling rest on a further run, with no atom moved and the spins started along c. All the others leave it out.", "Plain r²SCAN's moments in the antiferromagnetic metals that we tested were about right where the measured ones are large, but 1 to 2 μB too high where those are about 2 μB or less. Plain r²SCAN also gives moments, small or large, to many metals that have no magnetic order."], "caution": "Some of these results are doubtful; see the notes after them.", "values": {"magnetic_order": "antiferromagnetic", "kind_of_order_is_decided_in_this_method": true, "net_moment_μB_per_formula_unit": 0.0, "site_moments_μB": {"V1": [1.17, -1.17], "V2": [1.27, -1.27], "Pt2": [0.05, -0.05]}, "with_spin_orbit": {"sizes_of_spin_moments_μB": {"V": 1.2}}, "without_it_on_the_same_k_points": {"sizes_of_spin_moments_μB": {"V": 1.22}}, "list_of_orders": [{"order": "spins opposed in none of the V2–V2 pairs at 2.76 Å, all of the V1–V1 pairs at 2.79 Å, 1/3 of the V1–V2 pairs at 2.79 Å and all of the V2–V2 pairs at 3.70 Å", "energy_meV_per_magnetic_atom": -27}, {"order": "the ground state's order (spins opposed in all of the V2–V2 pairs at 2.76 Å, all of the V1–V1 pairs at 2.79 Å, 1/3 of the V1–V2 pairs at 2.79 Å and all of the V2–V2 pairs at 3.70 Å)", "energy_meV_per_magnetic_atom": -21}, {"order": "spins opposed in none of the V2–V2 pairs at 2.76 Å, half of the V1–V1 pairs at 2.79 Å, 2/3 of the V1–V2 pairs at 2.79 Å and all of the V2–V2 pairs at 3.70 Å", "energy_meV_per_magnetic_atom": -17.4}, {"order": "spins opposed in none of the V2–V2 pairs at 2.76 Å, none of the V1–V1 pairs at 2.79 Å, all of the V1–V2 pairs at 2.79 Å and none of the V2–V2 pairs at 3.70 Å (0.6 to 1.3 μB on V)", "energy_meV_per_magnetic_atom": 0}]}, "structure": {"cell": {"a": 11.575, "b": 3.823, "c": 6.072, "beta": 107.95}, "sites": [["V", "4i", 0.2219, 0, 0.3142], ["V", "4i", 0.4501, 0, 0.68], ["Rh", "4i", 0.3324, 0, 0.9834], ["Pt", "2a", 0, 0, 0], ["Pt", "4i", 0.1135, 0, 0.6528]], "relaxed_in": "r²SCAN", "starting_structure": "a calculated one from the Alexandria database"}, "ground_state": {"method": "r²SCAN", "program": "dft", "energy_above_hull_meV_per_atom": 111}, "notes_on_the_results": {"notes": ["By their coarse meshes of k-points, the list's energies can be several meV off.", "Spins are opposed in all of the V2–V2 pairs at 2.77 Å and in all of the V1–V1 pairs at 2.87 Å. The spins form alternating (001) layers, 2.1 to 3.7 Å apart.", "This is the lowest state found from 24 collinear starts. The list's distances and energies, per V, are from rougher runs with fewer k-points, on the structure relaxed from parallel spins. With the two compared states relaxed and with the full k-points, this state lies 32 meV per V below the state that parallel spins led to. The order that is lowest in the list ends 0.1 meV per V above this one. Some spins of a parallel start turned over by themselves, so there is no relaxed parallel state to compare with. The list leaves out further states, from −13.9 up."]}}